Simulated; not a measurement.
{"formula": "Cr2RuSe4", "space_group": "P-1", "property": "band gap and magnetic moments under pressure", "method": {"name": "r²SCAN, from cells of slightly less and more volume with the shape and atoms relaxed, at 0 K", "program": "dft", "known_error": "In our tests of r²SCAN on nine mostly stiff crystals without moments, the gap's dE/d ln V was on average 1.0 eV from the measured one and its dE/dP 7 meV per GPa, though a soft crystal's error per GPa can be many times that, and those tests say nothing of a magnet's slopes."}, "notes": ["The remaining notes are on the crystal's structure and ground state.", "r²SCAN can choose the wrong magnetic order, or give one to a crystal that really has none."], "caution": "Some of these results are doubtful; see the notes after them.", "structure": {"cell": {"a": 6.679, "b": 6.687, "c": 6.516, "alpha": 93.64, "beta": 93.17, "gamma": 93.17}, "sites": [["Cr", "2i", 0.0915, 0.2827, 0.4469], ["Cr", "2i", 0.2836, 0.9556, 0.5979], ["Ru", "2i", 0.0484, 0.9141, 0.2468], ["Se", "2i", 0.1219, 0.7837, 0.8764], ["Se", "2i", 0.2279, 0.6325, 0.3863], ["Se", "2i", 0.2774, 0.2817, 0.7811], ["Se", "2i", 0.368, 0.1268, 0.2759]], "relaxed_in": "r²SCAN", "starting_structure": "a guess, made by putting other elements into another crystal's structure, and relaxing or resizing it with learned potentials"}, "values": {"gap_slope_with_pressure_meV_per_GPa": 13.2, "gap_slope_with_log_volume_eV": -0.5, "least_direct_gap_slope_with_log_volume_eV": 0.48, "log_moment_slope_with_log_volume": 0.86, "hydrostatic_bulk_modulus_GPa": 37.6}, "ground_state": {"method": "r²SCAN", "program": "dft", "energy_above_hull_meV_per_atom": 106, "band_gap_eV": 0.21, "magnetic_order": "antiferromagnetic"}, "notes_on_the_results": {"notes": ["With 1% less and more volume (steps of 0.01 in ln V), and the shape and atoms relaxed, in the same magnetic order, the pressure changes by +0.38 and −0.37 GPa, which is a bulk modulus of 37.6 GPa. Each 1% of volume changes a by 0.35%, b by 0.35% and c by 0.29%, and the angles too.", "The r²SCAN gap changes by +4 meV when squeezed and by −6 meV when stretched, so dE/d ln V is −0.50 eV and dE/dP is 13.2 meV per GPa.", "The least direct gap changes by −5 meV when squeezed and by +4 meV when stretched, so its dE/d ln V is 0.48 eV and its dE/dP is −12.7 meV per GPa.", "The integral of the spin density's size, which is 0.92 μB per atom, changes by −0.86% when squeezed and by +0.85% when stretched, so d ln m/d ln V is 0.86.", "A slope of under 1 eV in the volume is within the method's error, so even its sign is unsure.", "The remaining notes are on the crystal's structure and ground state.", "Calculated moments can open a gap as narrow as this crystal's in one that is really a metal, as r²SCAN's do in TaSe₂, though a real gap may also be wider."]}, "run_times": {"this_property": ["r²SCAN relaxation in a fixed cell, 9 runs (28 atoms, 64 k-points, spin-polarised): from 35 s (1 step) to 1.8 min (5 steps) on 16 vCPUs (AMD EPYC), summing to 11 min.", "r²SCAN single point with band energies, 3 runs (28 atoms, 64 k-points, spin-polarised): from 1.8 min (bands at 155 k-points) to 1.9 min (bands at 129 k-points) on 16 vCPUs (AMD EPYC), summing to 5.4 min.", "Together these used 4.5 vCPU-hours."]}}